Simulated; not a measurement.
{"formula": "Gd3VO5(OH)3", "space_group": "P2_1/m", "property": "magnetic ground state among collinear orders", "method": {"name": "r²SCAN+U (U = 1 eV on V)", "program": "dft", "known_error": "On oxides and halides with a U in our tests, it told rightly whether a magnet has a net moment or is an antiferromagnet in 158 of 184, missed measured ordered moments by 0.3 μB on average, and gave an order to 10 of 11 that really have none. Its competing phases and elements may have used any of our builds. Put on one zero, their energies agreed within 0.13 meV per atom in nine of ten, but about one magnetic run in fifty ended in another state."}, "notes": ["The moments are spins alone, and a site's is that within a sphere whose radius is about 0.4 of its atom's shortest bond.", "A label such as Gd1 counts that element's sites, in the structure's order.", "In our tests on oxides, the gap in r²SCAN with a U missed measured ones by 0.5 eV on average, and was about as often too wide as too narrow."], "caution": "Some of these results are doubtful; see the notes after them.", "structure": {"cell": {"a": 5.579, "b": 10.378, "c": 6.027, "beta": 104.98}, "sites": [["Gd", "2e", 0.2289, 0.25, 0.2022], ["Gd", "4f", 0.3131, 0.0406, 0.696], ["V", "2e", 0.8122, 0.25, 0.5364], ["O", "2e", 0.4402, 0.25, 0.8979], ["O", "2e", 0.9366, 0.25, 0.8254], ["O", "4f", 0.006, 0.6257, 0.5983], ["O", "4f", 0.2704, 0.0205, 0.0663], ["O", "4f", 0.4575, 0.6308, 0.5396], ["H", "2e", 0.6176, 0.25, 0.9141], ["H", "4f", 0.1567, 0.5438, 0.0941]], "relaxed_in": "r²SCAN+U (U = 1 eV on V)", "starting_structure": "a guess, made by putting other elements into another crystal's structure, and relaxing or resizing it with learned potentials"}, "values": {"magnetic_order": "antiferromagnetic", "kind_of_order_is_decided_in_this_method": true, "net_moment_μB_per_formula_unit": 0.0, "site_moments_μB": {"Gd1": [6.89, -6.89], "Gd2": [6.85, -6.85], "V": [0.72, -0.72], "O2": [0.06, -0.06]}, "list_of_orders": [{"order": "the ground state's order (spins opposed in none of the V–V pairs at 5.58 Å, all at 5.66 Å, none at 6.03 Å, all of the Gd1–Gd2 pairs at 3.62 Å and none of the Gd2–Gd2 pairs at 4.35 Å)", "energy_meV_per_magnetic_atom": -2.4}, {"order": "spins opposed in none of the V–V pairs at 5.58 Å, all at 5.66 Å, all at 6.03 Å, all of the Gd1–Gd2 pairs at 3.62 Å and none of the Gd2–Gd2 pairs at 4.35 Å", "energy_meV_per_magnetic_atom": -1.8}, {"order": "spins opposed in none of the V–V pairs at 5.58 Å, none at 5.66 Å, none at 6.03 Å, half of the Gd1–Gd2 pairs at 3.62 Å and all of the Gd2–Gd2 pairs at 4.35 Å", "energy_meV_per_magnetic_atom": -1.7}, {"order": "spins opposed in all of the V–V pairs at 5.58 Å, none at 5.66 Å, none at 6.03 Å, all of the Gd1–Gd2 pairs at 3.62 Å and none of the Gd2–Gd2 pairs at 4.35 Å", "energy_meV_per_magnetic_atom": -0.7}, {"order": "parallel spins", "energy_meV_per_magnetic_atom": 0}, {"order": "Gd opposed to V", "energy_meV_per_magnetic_atom": 1.8}]}, "ground_state": {"method": "r²SCAN+U", "program": "dft", "energy_above_hull_meV_per_atom": 0}, "notes_on_the_results": {"notes": ["By their coarse meshes of k-points, the list's energies can be several meV off.", "V spins are parallel out to 5.58 Å, and opposed in all of the V–V pairs at 5.66 Å and in none at 6.03 Å. Gd spins are opposed in all of the Gd1–Gd2 pairs at 3.62 Å and in all of the Gd2–Gd2 pairs at 3.63 Å.", "This is the lowest state found from 54 collinear starts. The list's distances and energies, per Gd or V atom, are from rougher runs with fewer k-points, on the structure relaxed from parallel spins. With the full k-points, and relaxed only where that promised a gain, this state lies 2.4 meV per Gd or V atom below parallel spins. Relaxing this order promised next to no gain, so its structure is the one to which the parallel start relaxed. The list leaves out further states, from −1.7 up.", "The electrons with a U may settle in several states, and this is the lowest that a search found in this cell."]}}